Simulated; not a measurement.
{"formula": "Ca6ZrSe8", "space_group": "Fm-3m", "property": "spin–orbit splittings at the band edges", "method": {"name": "r²SCAN with spin–orbit coupling", "program": "dft", "known_error": "In our tests on 11 semiconductors with no atom heavier than tellurium, r²SCAN's split-off energies were typically 5% under the measured ones (in Carrier and Wei, arXiv:cond-mat/0403409), while its gaps are usually too narrow, and its spin splittings have had only one test against measurement (Sakano et al., arXiv:1205.3005)."}, "notes": ["The bands, and so the gap, were made self-consistent with spin–orbit coupling, with no atom moved.", "The crystal has an inversion, which with time reversal keeps every level twofold, so no band's spins are split.", "The remaining notes are on the crystal's structure and ground state.", "The gap in r²SCAN+rVV10 is typically 20 to 30% too narrow, by our tests."], "values": {"r²SCAN_gap_without_the_coupling_eV": 2.01, "r²SCAN_gap_with_the_coupling_eV": 1.86, "valence_top_at": "Γ", "conduction_bottom_at": "Γ", "valence_split_off_energy_eV": 0.41, "valence_spin_splitting_meV": 0, "valence_spin_splitting_coefficient_α_eV_Å": 0, "conduction_split_off_energy_eV": 0.05, "conduction_spin_splitting_meV": 0, "conduction_spin_splitting_coefficient_α_eV_Å": 0}, "structure": {"cell": {"a": 11.72}, "sites": [["Ca", "24d", 0, 0.25, 0.25], ["Zr", "4a", 0, 0, 0], ["Se", "8c", 0.25, 0.25, 0.25], ["Se", "24e", 0.2331, 0, 0]], "relaxed_in": "r²SCAN+rVV10", "starting_structure": "a calculated one, made by putting other elements into a structure from the Materials Project or the Crystallography Open Database and relaxing it with the learned potential PET-OMat"}, "ground_state": {"method": "r²SCAN+rVV10", "program": "dft", "energy_above_hull_meV_per_atom": 12, "magnetic_order": "none"}, "notes_on_the_results": {"notes": ["Without the coupling, the valence edge at Γ is a threefold level. With it, the edge there is fourfold, counting spins, and a twofold level lies 411 meV lower, which is the split-off energy.", "Without the coupling, the conduction edge at Γ is a threefold level. With it, the edge there is fourfold, counting spins, and a twofold level lies 50 meV higher, which is the split-off energy."]}, "run_times": {"this_property": ["r²SCAN single point, 2 runs (15 atoms): 7 s (3×3×3 k-mesh) and 12 s (5×5×5 k-mesh) on 4 vCPUs (AMD EPYC).", "r²SCAN single point with band energies, 2 runs (15 atoms, 3×3×3 k-mesh): 8 s (bands at 2 k-points) and 21 s (bands at 22 k-points) on 4 vCPUs (AMD EPYC).", "r²SCAN+SOC single point with band energies (15 atoms, 3×3×3 k-mesh, with a search for the band edges over many further k-points): 14 s on 16 vCPUs (AMD EPYC).", "Together these used 6.9 vCPU-minutes."]}}